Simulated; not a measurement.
{"formula": "CsBr", "space_group": "Pm-3m", "property": "the elastic constants, and the bulk, shear and Young's moduli", "method": {"name": "small strains, starting from the crystal as relaxed in r²SCAN", "program": "VASP 6.6.1", "run_in": "r²SCAN", "as_run": ["VASP strained the relaxed crystal, in r²SCAN."], "in_general": "The cell is strained slightly along each independent direction, its atoms are relaxed, and the elastic constants are read from the stresses, in the ground state's own method and magnetic order. The moduli are Hill's means for a dense polycrystal at 0 K. They say how a perfect crystal gives at first, and nothing of when it yields or breaks. Our DFT code, VASP or ABINIT gives the forces and stresses, and our own scripts fit the constants to them. Outside our DFT code they also relax the atoms, and they correct VASP's stress for its cutoff."}, "notes": ["VASP strained the relaxed crystal, in r²SCAN."], "structure": {"cell": {"a": 4.322}, "sites": [["Cs", "1a", 0, 0, 0], ["Br", "1b", 0.5, 0.5, 0.5]], "relaxed_in": "r²SCAN", "starting_structure": "a measured one from the Crystallography Open Database"}, "values": {"bulk_modulus_in_GPa": 15, "shear_modulus_in_GPa": 9, "Young's_modulus_in_GPa": 23}, "notes_on_the_results": {"notes": ["Elastic constants in GPa (atoms relaxed under strains of about 1%): C₁₁ = 30.6, C₁₂ = 7.9, C₄₄ = 8.2.", "A polycrystal, by Hill's mean: bulk modulus 15.5 GPa, shear modulus 9.3 GPa, Young's modulus 23.3 GPa, Poisson's ratio 0.25."]}, "run_times": {"this_calculation": ["The learned potential PET-OMat, finite-difference Hessian to precondition DFT's relaxation, 2 runs (2 atoms): 1 s each on 4 vCPUs (AMD EPYC).", "VASP, r²SCAN relaxation in a fixed cell for the elastic constants, 2 runs (2 atoms, 256 k-points, 1 step): 34 to 35 s each on 4 vCPUs (AMD EPYC).", "Together these used 4.7 vCPU-minutes."]}}